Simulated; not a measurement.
{"formula": "GeSi", "space_group": "F-43m", "property": "dielectric response", "method": {"name": "r²SCAN perturbation theory, at 0 K", "program": "dft", "known_error": "In our tests against measurements, in r²SCAN, electronic permittivities of main-group and closed-shell compounds were typically 4% too high (65 crystals), and static ones under 20 were 4% off (85, mostly measured at room temperature)."}, "notes": ["In our tests on crystals that have gaps under 1.5 eV and no Pb or Bi, the electronic permittivity was up to 40% off.", "The indices and the reflectance, at normal incidence, hold well below the gap and above the vibrations, and the polarisability is by Clausius and Mossotti's relation.", "The listed frequencies are harmonic, at Γ and transverse, with each degenerate set given once. Stability away from Γ wasn't calculated.", "The static permittivity is for a cell that keeps its shape, so it leaves out any part from a piezoelectric strain."], "caution": "Some of these results are doubtful; see the notes after them.", "structure": {"cell": {"a": 5.545}, "sites": [["Ge", "4a", 0, 0, 0], ["Si", "4c", 0.25, 0.25, 0.25]], "relaxed_in": "r²SCAN", "starting_structure": "a calculated one from the Materials Project"}, "values": {"static_permittivity": 13.0, "electronic_permittivity": 13.0, "ionic_permittivity": 0.01, "refractive_index": 3.6, "principal_refractive_indices": [3.599, 3.599, 3.599], "birefringence": 0.0, "reflectance_below_the_gap": 0.319, "electronic_polarisability_Å3_per_formula_unit": 8.13, "static_permittivity_tensor": [[13.0, 0, 0], [0, 13.0, 0], [0, 0, 13.0]], "electronic_permittivity_tensor": [[13.0, 0, 0], [0, 13.0, 0], [0, 0, 13.0]], "born_charges_e": [{"site": "Ge", "mean": -0.16}, {"site": "Si", "mean": 0.16}], "infrared_active_frequencies_cm-1": [416], "permittivity_that_each_adds": [0.01], "other_optical_frequencies_cm-1": [], "highest_polar_longitudinal_frequency_cm-1": 416}, "measured": ["Measured on Si0.5Ge0.5 (diamond-type random alloy, Fd-3m): highest zone-centre phonon 490 cm⁻¹ (film, 300 K, Raman scattering)."], "ground_state": {"method": "r²SCAN", "program": "dft", "energy_above_hull_meV_per_atom": 13, "magnetic_order": "none"}, "notes_on_the_results": {"notes": ["The k-mesh may be coarse for the vibrations. It wasn't refined further, since a small error in their forces would change the static permittivity by under 4%.", "The remaining notes are on the crystal's structure and ground state.", "At its size, the gap in r²SCAN is typically 20 to 40% too narrow, by our tests, and can be under half the real one."]}, "run_times": {"this_property": ["r²SCAN DFPT Γ-point phonons, permittivity and Born charges with their ground state (2 atoms, 7×7×7 k-mesh, 10×10×10 k-mesh for the density and further k-points of its own for the field's response): 12 s on 4 vCPUs (Intel Xeon 6975P-C)."]}}